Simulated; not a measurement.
{"formula": "Ag2WO4", "space_group": "Pnnm", "property": "the optical frequencies, with the atoms that move in each", "method": {"name": "lattice dynamics at Γ, starting from the crystal as relaxed in r²SCANh", "program": "our DFT code", "run_in": "r²SCANh", "as_run": ["Our DFT code calculated the vibrations at Γ by perturbation theory in r²SCANh, for the relaxed crystal. The force constants come from a coarser k-mesh than usual, and are corrected by the change that r²SCAN shows between the two."], "in_general": "The harmonic frequencies at the zone centre of the primitive cell are calculated in the ground state's own method and magnetic order, for a metal or an insulator. They leave out the longitudinal shift, anharmonicity and the rest of the zone, so they can't show that a crystal is stable. Against 15 or more crystals' measurements, r²SCAN's and HSE06's highest frequency was typically 2 or 3% off, more if soft. Our DFT code gives the force constants, or VASP the forces on displaced atoms, from which our own scripts take them. The scripts impose the crystal's symmetry and the acoustic sum rule, and find the modes."}, "notes": ["Our DFT code calculated the vibrations at Γ by perturbation theory in r²SCANh, for the relaxed crystal. The force constants come from a coarser k-mesh than usual, and are corrected by the change that r²SCAN shows between the two."], "caution": "Some of these results are doubtful; see the notes after them.", "values": {"lowest_optical_vibration_at_Γ_in_cm⁻¹": -35, "highest_vibration_at_Γ_without_the_longitudinal_shift_in_cm⁻¹": 915}, "structure": {"cell": {"a": 6.07, "b": 10.282, "c": 12.299}, "sites": [["Ag", "2a", 0, 0, 0], ["Ag", "2c", 0, 0.5, 0], ["Ag", "4e", 0, 0, 0.2952], ["Ag", "8h", 0.0074, 0.2448, 0.1602], ["W", "4f", 0, 0.5, 0.3574], ["W", "4g", 0.4927, 0.7318, 0], ["O", "4g", 0.2824, 0.3796, 0], ["O", "4g", 0.3404, 0.915, 0], ["O", "8h", 0.173, 0.6481, 0.3914], ["O", "8h", 0.1739, 0.1779, 0.3887], ["O", "8h", 0.1866, 0.4218, 0.2678]], "relaxed_in": "r²SCANh", "starting_structure": "a calculated one from the Materials Project"}, "notes_on_the_results": {"notes": ["Optical vibrations at Γ in cm⁻¹, each with the element that has the largest share of its kinetic energy: 35i (37% Ag), 16i (38% W), 13 (43% W), 25 (49% Ag), 28 (58% Ag), 32 (68% Ag), 34 (90% Ag), 34 (90% Ag), 38 (97% Ag), 38 (89% Ag), 39 (57% Ag), 41 (95% Ag), 42 (84% Ag), 43 (99% Ag), 45 (93% Ag), 47 (85% Ag), 48 (99% Ag), 48 (68% Ag), 49 (97% Ag), 49 (93% Ag), 51 (82% Ag), 51 (53% Ag), 51 (52% Ag), 53 (87% Ag), 55 (98% Ag), 56 (71% Ag), 57 (95% Ag), 58 (92% Ag), 58 (83% Ag), 59 (85% Ag), 60 (90% Ag), 60 (78% Ag), 64 (52% Ag), 65 (52% Ag), 70 (68% Ag), 70 (82% Ag), 72 (83% Ag), 78 (83% Ag), 80 (75% Ag), 81 (51% W), 84 (89% Ag), 85 (89% Ag), 87 (73% Ag), 97 (71% Ag), 99 (75% Ag), 110 (86% Ag), 114 (74% Ag), 115 (63% Ag), 118 (71% W), 118 (53% O), 118 (45% W), 119 (60% W), 120 (73% Ag), 120 (68% W), 123 (54% W), 125 (77% Ag), 128 (71% Ag), 130 (41% Ag), 136 (43% Ag), 144 (54% O), 147 (62% O), 153 (53% Ag), 156 (57% Ag), 158 (77% O), 164 (76% O), 164 (61% O), 164 (72% O), 174 (48% Ag), 175 (52% Ag), 190 (43% W), 190 (78% W), 192 (78% W), 194 (44% W), 195 (57% O), 196 (44% W), 202 (71% O), 202 (81% O), 204 (52% O), 206 (90% O), 207 (84% O), 210 (91% O), 218 (71% O), 221 (52% O), 223 (85% O), 227 (46% Ag), 228 (90% O), 230 (46% O), 256 (97% O), 264 (96% O), 267 (93% O), 274 (92% O), 290 (83% O), 299 (86% O), 301 (93% O), 307 (96% O), 311 (100% O), 315 (96% O), 316 (86% O), 326 (87% O), 328 (89% O), 331 (91% O), 336 (95% O), 339 (89% O), 342 (95% O), 342 (91% O), 344 (89% O), 348 (95% O), 353 (95% O), 354 (95% O), 356 (89% O), 366 (93% O), 366 (92% O), 373 (100% O), 382 (91% O), 384 (93% O), 388 (91% O), 396 (99% O), 397 (93% O), 398 (93% O), 401 (95% O), 402 (93% O), 402 (93% O), 414 (94% O), 433 (99% O), 441 (97% O), 442 (97% O), 447 (96% O), 481 (99% O), 482 (99% O), 483 (100% O), 484 (100% O), 516 (99% O), 517 (99% O), 570 (95% O), 575 (95% O), 576 (97% O), 591 (97% O), 602 (94% O), 606 (94% O), 646 (96% O), 653 (94% O), 678 (96% O), 679 (95% O), 685 (95% O), 714 (95% O), 756 (91% O), 759 (91% O), 767 (92% O), 788 (91% O), 794 (92% O), 799 (92% O), 799 (91% O), 800 (91% O), 803 (92% O), 818 (91% O), 819 (90% O), 820 (91% O), 884 (98% O), 888 (98% O), 890 (97% O), 898 (97% O), 911 (97% O), 912 (97% O), 914 (97% O), 915 (96% O). In a polar crystal these are the transverse frequencies.", "An imaginary frequency means that in r²SCANh the crystal would distort along that vibration. Moving the atoms along the vibration at 35i cm⁻¹ would lower the space group to P2_1/c.", "By site, the lowest vibration's kinetic energy is 28% Ag3, 16% O5, 16% W2, 13% W1 and 13% O4.", "With an imaginary vibration, no element's frequency in step with its copies is given, nor the root mean square of all."], "on_the_method": {"caveats": ["An imaginary frequency means that in r²SCANh the crystal would distort along that vibration."]}}, "run_times": {"this_calculation": ["Our DFT code, r²SCANh DFPT Γ-point phonons with their ground state (56 atoms, 6 k-points): 5.5 h on 32 vCPUs (Intel Xeon).", "Our DFT code, r²SCAN DFPT Γ-point phonons with their ground state, 2 runs (56 atoms): 4.2 min (6 k-points) and 7.7 min (24 k-points) on 16 vCPUs (AMD EPYC).", "Together these used 178 vCPU-hours."]}}